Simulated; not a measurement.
{"formula": "SiB6", "space_group": "Pm-3m", "property": "the elastic constants, and the bulk, shear and Young's moduli", "method": {"name": "small strains, starting from the crystal as relaxed in vdW-DF3-opt2", "program": "VASP 6.6.1", "run_in": "vdW-DF3-opt2", "as_run": ["VASP strained the relaxed crystal, in vdW-DF3-opt2."], "by_quantity": ["elastic constant C₁₁, elastic constant C₁₂, elastic constant C₁₃, elastic constant C₃₃, elastic constant C₄₄, elastic constant C₆₆: vdW-DF3-opt2; from a calculation that gave no moduli"], "in_general": "The cell is strained slightly along each independent direction, its atoms are relaxed, and the elastic constants are read from the stresses, in the ground state's own method and magnetic order. The moduli are Hill's means for a dense polycrystal at 0 K. They say how a perfect crystal gives at first, and nothing of when it yields or breaks. Our DFT code, VASP or ABINIT gives the forces and stresses, and our own scripts fit the constants to them. Outside our DFT code they also relax the atoms, and they correct VASP's stress for its cutoff."}, "notes": ["VASP strained the relaxed crystal, in vdW-DF3-opt2."], "caution": "Some of these results are doubtful; see the notes after them.", "values": {"bulk_modulus_in_GPa": null, "shear_modulus_in_GPa": null, "Young's_modulus_in_GPa": null}, "structure": {"cell": {"a": 4.125}, "sites": [["Si", "1a", 0, 0, 0], ["B", "6f", 0.1998, 0.5, 0.5]], "relaxed_in": "vdW-DF3-opt2", "starting_structure": "a calculated one from the Materials Project"}, "notes_on_the_results": {"notes": ["Elastic constants in GPa (atoms relaxed under strains of about 2%): C₁₁ = 408, C₁₂ = 24.5, C₄₄ = −8.4.", "The crystal is mechanically unstable, and has no moduli: the strain ε₆ lowers its energy."], "on_the_method": {"caveats": ["The crystal is mechanically unstable, and has no moduli: the strain ε₆ lowers its energy.", "This cubic structure comes from an early report, and calculations find it mechanically unstable. Real SiB₆ is a far larger, disordered orthorhombic crystal."]}}, "run_times": {"this_calculation": ["The learned potential PET-OMat, finite-difference Hessian to precondition DFT's relaxation, 2 runs (7 atoms): 10 to 11 s each on 4 vCPUs (AMD EPYC).", "VASP, vdW-DF3-opt2 relaxation in a fixed cell for the elastic constants, 2 runs (7 atoms, 17×17×17 k-mesh, 3 steps): 2.5 to 3.4 min each on 16 vCPUs.", "Together these used 96 vCPU-minutes."]}}